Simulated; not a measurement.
{"material": "amorphous Mo₇₂Ti₁₆Si₁₂", "nominal_atomic_percent": {"Mo": 72.0, "Si": 12.0, "Ti": 16.0}, "how_its_cells_were_made": "The learned potential PET-MAD-S 1.6 cooled 6 melts of about 100 atoms (starting temperature 2500 K) at 27 to 84 K/ps, with its pressure corrected to DFT's, to 45% of their starting temperature, and then to 300 K in a few ps. VASP, in r²SCAN at one k-point, without spin, then relaxed each glass's atoms and volume at 0 K. So fast a quench leaves more disorder than a real glass has, and the composition may really crystallise or unmix.", "cell": "Number 2 of 6. One cell's values scatter about the glass's.", "atoms_in_the_cell": {"Mo": 72, "Si": 12, "Ti": 16}, "structure": {"method": "A learned potential's quench, relaxed in r²SCAN by VASP.", "cubic_cell_side_angstrom": 11.626, "positions_angstrom": {"Mo": [[10.72, 5.28, 10.71], [9.43, 5.84, 3.39], [5.11, 3.54, 2.62], [0.68, 6.82, 3.23], [4.03, 4.07, 7.26], [11.6, 3.11, 9.46], [2.89, 1.59, 0.82], [1.88, 11.09, 5.53], [7.76, 7.15, 5.34], [3.58, 7.18, 10.87], [0.35, 0.03, 0.98], [4.85, 0.05, 10.61], [5.4, 5.13, 5.32], [6.02, 6.08, 0.6], [4.02, 6.98, 7.91], [0.32, 9.77, 7.63], [7.1, 8.49, 7.72], [0.24, 2.73, 0.5], [7.51, 1.64, 9.74], [9.58, 10.33, 8.97], [2.69, 11.07, 8.62], [8.61, 5.13, 1.02], [1.48, 5.73, 0.8], [2.87, 8.95, 6.63], [5.29, 2.85, 10.87], [0.32, 9.23, 2.06], [9.66, 1.82, 1.83], [8.35, 7.36, 10.57], [6.36, 3.49, 7.97], [6.67, 0.89, 3.19], [4.57, 10.34, 4.42], [5.1, 7.65, 5.45], [9.15, 6.81, 8.02], [10.42, 7.06, 1.1], [7.24, 2.95, 1.02], [4.57, 5.0, 9.66], [11.01, 7.7, 9.43], [0.35, 10.31, 10.19], [8.75, 0.14, 4.44], [1.6, 3.78, 7.28], [7.2, 9.61, 5.03], [3.16, 8.11, 1.5], [7.86, 11.17, 7.27], [4.71, 10.69, 1.7], [2.72, 10.15, 11.46], [4.47, 9.32, 9.32], [2.22, 10.85, 2.68], [7.86, 3.39, 3.49], [3.85, 6.04, 2.97], [7.31, 10.05, 2.44], [0.44, 4.49, 4.73], [9.61, 8.64, 3.44], [5.93, 8.91, 0.25], [5.51, 1.06, 8.11], [5.09, 10.2, 7.03], [10.96, 4.34, 2.11], [10.65, 2.98, 6.8], [11.39, 11.56, 3.68], [6.71, 5.76, 3.2], [6.66, 5.93, 7.71], [8.08, 1.97, 6.37], [0.97, 1.95, 3.04], [0.79, 1.02, 7.99], [9.59, 9.06, 6.42], [0.91, 7.17, 7.1], [3.04, 3.43, 4.76], [2.74, 8.51, 3.95], [5.58, 8.1, 2.89], [10.31, 0.7, 10.72], [2.22, 3.83, 10.8], [3.75, 1.28, 3.39], [5.7, 2.7, 5.26]], "Si": [[9.66, 1.25, 8.36], [6.14, 0.33, 5.6], [5.29, 1.38, 1.21], [7.91, 7.65, 1.61], [1.43, 1.0, 10.48], [11.13, 5.25, 7.99], [9.34, 3.06, 11.1], [0.98, 1.9, 5.58], [9.64, 10.94, 2.01], [2.04, 8.5, 9.16], [5.95, 7.26, 9.83], [3.95, 4.79, 0.66]], "Ti": [[7.03, 10.12, 9.79], [3.5, 1.2, 6.42], [2.59, 6.07, 5.41], [7.48, 0.16, 0.42], [10.17, 2.58, 4.32], [1.65, 5.85, 9.29], [0.32, 9.15, 4.97], [9.0, 3.85, 8.55], [2.18, 4.0, 2.37], [10.51, 6.56, 5.55], [8.27, 4.57, 5.77], [10.58, 0.09, 6.24], [3.3, 2.17, 9.13], [0.89, 7.92, 11.43], [7.45, 4.83, 10.3], [9.44, 9.35, 0.06]]}}, "density": {"method": "The volume that VASP's r²SCAN gave after the learned potential's quench.", "known_error": "Against 31 measured amorphous metals it was 3% high on average, and its root-mean-square error in a change was 9%.", "g_per_cm3": 8.47}, "resistivity": {"method": "Calculated by the Kubo–Greenwood formula, in r²SCAN without spin, by our plane-wave PAW DFT code, at 500 eV on a shifted 3×3×3 mesh. The formula's delta function is broadened to a half-width of 0.1 eV at 1/e of its height. The conductivity is averaged over the axes. The structure is VASP's relaxed one, with no thermal motion, so the temperature enters only by the Fermi function. Spin–orbit coupling, localisation beyond the cell, and a real sample's impurities, voids and surfaces are left out.", "known_error": "It narrowly missed our bar on 93 measured amorphous metals with under 40% of Mn, Fe and Co. It was about 10% low on average, and the root-mean-square error of the logarithm was 26% (32% among films), against 53% for one constant. By a split made afterwards, the 71 that are based on transition metals give 21% against 28%, with 83% of clearly different pairs in the right order, where our bar is 85%. All ten that measure over 300 µΩ cm came out at 0.4 to 0.7 of that. Only one of the 93 held nitrogen, and none was a boride or phosphide of an early transition metal.", "at_300_k_microohm_cm": 134.0, "at_other_broadenings_microohm_cm": {"0.05 eV": 141.0, "0.2 eV": 132.0, "0.4 eV": 126.0}, "notes_on_the_results": {"cautions": ["Among the checked alloys that were calculated at 100 to 200 µΩ cm, one constant did as well as this method (22%), so a small difference from another such alloy may not be real."]}}, "density_of_states": {"method": "Our sums over the same levels, in r²SCAN without spin, by our plane-wave PAW DFT code, each broadened by exp(−x²/s²) with s = 0.15 eV, and counting both spins.", "known_error": "It wasn't checked against measurements. A measured Sommerfeld coefficient is larger than the bare one, by the electrons' coupling to vibrations and spins.", "at_the_fermi_level_per_ev_and_atom": 0.76}, "run_times": ["r²SCAN ground state and Kubo–Greenwood sums in our DFT code (100 atoms): 252 s on 16 vCPUs (AMD EPYC)."]}